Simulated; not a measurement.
{"formula": "ZrNBr", "space_group": "Pmmn", "property": "relaxed structure and formation energy", "method": {"name": "r²SCAN+rVV10", "program": "dft", "known_error": "On layered crystals in our tests, it missed measured formation enthalpies by 0.08 eV per atom and volumes by 1.9% on average. Its competing phases and elements may have used any of our builds. Put on one zero, their energies agreed within 0.13 meV per atom in nine of ten, but about one magnetic run in fifty ended in another state."}, "notes": ["The hull is built from a list of measured and predicted phases of these elements, in the same method. Most of those were relaxed by a learned potential and then loosely by DFT, which in a few left the potential's cell as it was.", "In our tests the cohesive energies of 22 transition metals missed by 0.4 eV per atom on average, and a compound carries its elements' errors in proportion.", "A real form can lie above another if it is made at high pressure or temperature. DFT can also misrank two forms, as r²SCAN puts rutile above anatase, and hcp Co above bcc.", "The gap in r²SCAN+rVV10 is typically 20 to 30% too narrow, by our tests."], "structure": {"origin_choice": 2, "cell": {"a": 3.611, "b": 4.103, "c": 8.701}, "sites": [["Zr", "2a", 0.25, 0.25, 0.1017], ["N", "2b", 0.25, 0.75, 0.032], ["Br", "2b", 0.25, 0.75, 0.6586]], "relaxed_in": "r²SCAN+rVV10", "before_relaxation": {"source": "a measured one from the Crystallography Open Database", "space_group": "Pmmn", "origin_choice": 2, "cell": {"a": 3.581, "b": 4.116, "c": 8.701}, "sites": [["Zr", "2a", 0.25, 0.25, 0.095], ["N", "2b", 0.25, 0.75, 0.035], ["Br", "2b", 0.25, 0.75, 0.65]]}}, "values": {"formation_energy_eV_per_atom": -1.901, "energy_above_hull_meV_per_atom": 43, "cohesive_energy_eV_per_atom": 5.99, "band_gap_eV": 2.21, "gap_is_direct": true, "least_direct_gap_eV": 2.21, "density_g_per_cm3": 4.77, "volume_Å3_per_atom": 21.49, "magnetic_order": "none", "dimensions_of_bonding": 2, "is_polar": false, "nearest_neighbours_Å": {"Zr–N": 2.14, "Zr–Br": 2.76}, "neighbours": {"Zr": "4 N (2 at 2.14 and 2 at 2.15 Å) and 2 Br at 2.76 Å", "N": "4 Zr (2 at 2.14 and 2 at 2.15 Å)", "Br": "2 Zr at 2.76 Å (82° apart)"}, "shortest_distances_of_other_pairs_Å": {"Zr–Zr": 3.26}, "lowest_mixture_of_other_formulas": [{"formula": "Zr3N4", "space_group": "Pnma", "share_of_atoms": 0.583, "formation_energy_eV_per_atom": -1.877, "structure_is_from": "the Materials Project"}, {"formula": "ZrBr4", "space_group": "P2/c", "share_of_atoms": 0.417, "formation_energy_eV_per_atom": -1.582, "structure_is_by_analogy": true}], "energy_above_that_mixture_meV_per_atom": -147}, "measured": ["Measured at an unlisted temperature: a = 3.581 Å, b = 4.116 Å and c = 8.701 Å (Juza and Heners, Zeitschrift für anorganische und allgemeine Chemie 332, 159, 1964; COD 1537487). The relaxed volume is 0.5% larger. In the measured cell, the relaxed fractional coordinates put every atom within 0.08 Å of its measured place.", "Measured: volume 21.37 Å³/atom (diffraction)."], "notes_on_the_results": {"notes": ["DFT reaches this structure both by itself and after a learned potential has taken the relaxation's first steps. No distortion of lower symmetry was looked for, except any that an order of spins or orbitals brings, so the crystal may be unstable against one.", "Through its 4 N and 2 Br, Zr shares edges with 6 Zr, and corners with 2 Zr (Zr–N–Zr 147°).", "The strongest bonds, judged by their lengths, form layers, and the shortest contact between those is Br–Br at 3.88 Å.", "The formation energy is relative to ω-Zr (lower in r²SCAN+rVV10 than its usual form), N₂ molecules and solid Br₂.", "The crystal lies 43 meV per atom above another structure of this formula, one from the Materials Project in space group R-3m. That structure has a formation energy of −1.944 eV per atom and 18.7 Å³ per atom, and is listed with 6 atoms in its primitive cell. On its own mesh of k-points, that structure's gap is 1.7 eV in r²SCAN+rVV10. The Materials Project or the COD lists a sample in that space group.", "No moments survive from a start with parallel spins.", "The band gap is direct, at Γ."]}, "run_times": {"relaxation_and_ground_state": ["r²SCAN+rVV10 single point, 2 runs (6 atoms, spin-polarised): 9 s (72 k-points) and 11 s (80 k-points) on 4 vCPUs (Intel Xeon Platinum 8488C).", "r²SCAN+rVV10 relaxation, 3 runs (6 atoms): from 4 s (48 k-points, 5 steps) to 5 s (72 k-points, 7 steps) on 4 vCPUs, summing to 13 s.", "r²SCAN+rVV10 relaxation (6 atoms, 294 k-points, 3 steps): 6 s on 16 vCPUs (AMD EPYC).", "r²SCAN+rVV10 single point with band energies, 2 runs (6 atoms, 80 k-points): 7 s (bands at 5 k-points) and 8 s (bands at 100 k-points) on 4 vCPUs (Intel Xeon).", "Together these used 4.8 vCPU-minutes."]}}